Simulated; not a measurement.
{"series": "Wet etching by peracetic acid, as an oxidant, with 3 further water molecules: M(OH)₃–M′H₃", "what_changes": "the elements M and M′", "about": "These values are gathered from the members' own records, and the series may have further members that aren't given here. A pair of members is compared in the methods that have both. The methods disagree on it if two put it in opposite orders, each by more than any stated margin, and it's otherwise too close to tell if one is within that margin. Signs are counted likewise. A percentage is null where the mean size is within the margin. Agreement between methods doesn't show that they're right.", "quantities": [{"quantity": "the free-energy barrier at 25 °C, in kJ/mol, as the largest rise from the separate reactants, their complex or an intermediate", "methods_and_checks": ["Each cluster is a free molecule, whose name gives the bond that breaks after a dash, or as atoms 1 and 2 of its SMILES, and one step's rate isn't a film's etch rate. The functionals' values are def2-TZVPD single points by PySCF 2.15.1, in SMD water unless another continuum is named, on B3LYP-D4's structures, which a learned potential proposed, and with B3LYP-D4's vibrations. Any CCSD(T) is Psi4 1.11's DLPNO, with MP2's correction to the basis limit and ωB97M-V's solvation. The separate reactants are the cluster alone, and the etchant with its waters, each at 1 mol/L but for water, which is pure. Every method's barrier is along the path whose top is the lowest found by ωB97M-V, though it may start from a minimum beside that path, and every method's highest free energy is on that same path, which needn't be the lowest by the other methods. These calculations missed their check against measurements. ωB97M-V's barriers are 13 kJ/mol (17%) off on average for molecules in water, and order 49 of 53 clearly different pairs rightly, but its differences are about as far off as the measured ones are large. Against films' etch rates it's 27 kJ/mol (30%) off for Si, Ge and their compounds, and 44 (54%) too low for metals' oxides. It orders only 24 of 35 clear pairs of films rightly, and wrongly makes nitride faster than silica in dilute HF, and Ge slower than Si in H₂O₂.", "In our oxidations by peroxides, ωB97M-V is on average 14 kJ/mol (about 12% of the barrier) above CCSD(T) at 100 highest saddles whose O–O is over 1.7 Å, by up to 49, but on average level with it at 292 shorter ones. So a barrier with a long O–O is probably too high, and its choice between two mechanisms with unlike O–O lengths is unreliable.", "The products' complex is the lowest oxidised form that was found, which may lie further steps beyond the last saddle."], "members": [{"member": "Si(OH)₃–SiH₃", "note": "Oxidation in several steps.", "ωB97M-V": 83.9, "PBE0-D3(BJ)": 82.4, "r²SCAN-D4": 75.1, "LC-ωPBE-D3(BJ)": 92.2, "CCSD(T)": 94.6, "ωB97M-V in C-PCM": 87.0}, {"member": "Si(OH)₃–GeH₃", "note": "Oxidation in several steps.", "ωB97M-V": 81.2, "PBE0-D3(BJ)": 82.2, "LC-ωPBE-D3(BJ)": 91.7, "ωB97M-V in C-PCM": 102.0}, {"member": "Ge(OH)₃–SiH₃", "note": "Oxidation in several steps.", "ωB97M-V": 66.6, "PBE0-D3(BJ)": 60.5, "r²SCAN-D4": 49.4, "LC-ωPBE-D3(BJ)": 77.4, "ωB97M-V in C-PCM": 73.3}, {"member": "Ge(OH)₃–GeH₃", "note": "Oxidation in several steps.", "ωB97M-V": 120.5, "PBE0-D3(BJ)": 99.2, "r²SCAN-D4": 65.3, "LC-ωPBE-D3(BJ)": 142.4, "ωB97M-V in C-PCM": 127.3}, {"member": "Si(OH)₃–SnH₃", "note": "Oxidation in several steps.", "ωB97M-V": 62.8, "PBE0-D3(BJ)": 67.0, "r²SCAN-D4": 64.2, "ωB97M-V in C-PCM": 73.0}, {"member": "Ge(OH)₃–SnH₃", "note": "Oxidation in several steps. Its record lists a doubt.", "ωB97M-V": 97.0, "PBE0-D3(BJ)": 81.9, "r²SCAN-D4": 69.1, "LC-ωPBE-D3(BJ)": 118.2, "ωB97M-V in C-PCM": 88.4}]}, {"quantity": "the path's highest free energy above the separate reactants at 25 °C, in kJ/mol", "methods_and_checks": ["Each cluster is a free molecule, whose name gives the bond that breaks after a dash, or as atoms 1 and 2 of its SMILES, and one step's rate isn't a film's etch rate. The functionals' values are def2-TZVPD single points by PySCF 2.15.1, in SMD water unless another continuum is named, on B3LYP-D4's structures, which a learned potential proposed, and with B3LYP-D4's vibrations. Any CCSD(T) is Psi4 1.11's DLPNO, with MP2's correction to the basis limit and ωB97M-V's solvation. The separate reactants are the cluster alone, and the etchant with its waters, each at 1 mol/L but for water, which is pure. Every method's barrier is along the path whose top is the lowest found by ωB97M-V, though it may start from a minimum beside that path, and every method's highest free energy is on that same path, which needn't be the lowest by the other methods. These calculations missed their check against measurements. ωB97M-V's barriers are 13 kJ/mol (17%) off on average for molecules in water, and order 49 of 53 clearly different pairs rightly, but its differences are about as far off as the measured ones are large. Against films' etch rates it's 27 kJ/mol (30%) off for Si, Ge and their compounds, and 44 (54%) too low for metals' oxides. It orders only 24 of 35 clear pairs of films rightly, and wrongly makes nitride faster than silica in dilute HF, and Ge slower than Si in H₂O₂.", "In our oxidations by peroxides, ωB97M-V is on average 14 kJ/mol (about 12% of the barrier) above CCSD(T) at 100 highest saddles whose O–O is over 1.7 Å, by up to 49, but on average level with it at 292 shorter ones. So a barrier with a long O–O is probably too high, and its choice between two mechanisms with unlike O–O lengths is unreliable.", "The products' complex is the lowest oxidised form that was found, which may lie further steps beyond the last saddle."], "members": [{"member": "Si(OH)₃–SiH₃", "ωB97M-V": 83.9, "PBE0-D3(BJ)": 82.4, "r²SCAN-D4": 75.1, "LC-ωPBE-D3(BJ)": 92.2, "CCSD(T)": 94.6, "ωB97M-V in C-PCM": 87.0}, {"member": "Si(OH)₃–GeH₃", "ωB97M-V": 81.2, "PBE0-D3(BJ)": 82.2, "LC-ωPBE-D3(BJ)": 91.7, "ωB97M-V in C-PCM": 102.0}, {"member": "Ge(OH)₃–SiH₃", "ωB97M-V": 66.6, "PBE0-D3(BJ)": 60.5, "r²SCAN-D4": 49.4, "LC-ωPBE-D3(BJ)": 77.4, "ωB97M-V in C-PCM": 73.3}, {"member": "Ge(OH)₃–GeH₃", "ωB97M-V": 120.5, "PBE0-D3(BJ)": 99.2, "r²SCAN-D4": 65.3, "LC-ωPBE-D3(BJ)": 142.4, "ωB97M-V in C-PCM": 127.3}, {"member": "Si(OH)₃–SnH₃", "ωB97M-V": 62.8, "PBE0-D3(BJ)": 67.0, "r²SCAN-D4": 64.2, "ωB97M-V in C-PCM": 73.0}, {"member": "Ge(OH)₃–SnH₃", "ωB97M-V": 97.0, "PBE0-D3(BJ)": 81.9, "r²SCAN-D4": 69.1, "LC-ωPBE-D3(BJ)": 118.2, "ωB97M-V in C-PCM": 88.4}]}, {"quantity": "the free energy of the whole reaction with the neutral reagent, between separate molecules with no explicit water at 25 °C, in kJ/mol", "methods_and_checks": ["Each cluster is a free molecule, whose name gives the bond that breaks after a dash, or as atoms 1 and 2 of its SMILES, and one step's rate isn't a film's etch rate. The functionals' values are def2-TZVPD single points by PySCF 2.15.1, in SMD water unless another continuum is named, on B3LYP-D4's structures, which a learned potential proposed, and with B3LYP-D4's vibrations. Any CCSD(T) is Psi4 1.11's DLPNO, with MP2's correction to the basis limit and ωB97M-V's solvation. The separate reactants are the cluster alone, and the etchant with its waters, each at 1 mol/L but for water, which is pure.", "Against eight measured equilibria, ωB97M-V's net reactions are 28 kJ/mol (109%) too favourable for the four in which HF replaces a borate's OH, and 6 (47%) off on average for the rest."], "members": [{"member": "Si(OH)₃–SiH₃", "ωB97M-V": -550.3, "PBE0-D3(BJ)": -522.1, "r²SCAN-D4": -530.3, "LC-ωPBE-D3(BJ)": -539.9, "CCSD(T)": -558.4, "ωB97M-V in C-PCM": -550.5}, {"member": "Si(OH)₃–GeH₃", "ωB97M-V": -473.2, "PBE0-D3(BJ)": -449.8, "r²SCAN-D4": -454.2, "LC-ωPBE-D3(BJ)": -467.8, "CCSD(T)": -477.8, "ωB97M-V in C-PCM": -468.5}, {"member": "Ge(OH)₃–SiH₃", "ωB97M-V": -448.2, "PBE0-D3(BJ)": -426.0, "r²SCAN-D4": -430.7, "LC-ωPBE-D3(BJ)": -445.7, "CCSD(T)": -455.0, "ωB97M-V in C-PCM": -449.2}, {"member": "Ge(OH)₃–GeH₃", "ωB97M-V": -367.4, "PBE0-D3(BJ)": -349.6, "r²SCAN-D4": -352.5, "LC-ωPBE-D3(BJ)": -369.4, "CCSD(T)": -373.3, "ωB97M-V in C-PCM": -369.0}, {"member": "Si(OH)₃–SnH₃", "ωB97M-V": -472.6, "PBE0-D3(BJ)": -448.5, "r²SCAN-D4": -456.1, "LC-ωPBE-D3(BJ)": -469.2, "CCSD(T)": -483.3, "ωB97M-V in C-PCM": -463.7}, {"member": "Ge(OH)₃–SnH₃", "ωB97M-V": -357.0, "PBE0-D3(BJ)": -338.8, "r²SCAN-D4": -344.4, "LC-ωPBE-D3(BJ)": -361.1, "CCSD(T)": -367.8, "ωB97M-V in C-PCM": -358.0}], "agreement": {"margin": 4.0, "all methods": {"on_each_member's_sign": {"agree": 6, "disagree": 0}, "on_each_pair's_order": {"agree": 14, "disagree": 1}}, "PBE0-D3(BJ) against ωB97M-V": {"on_each_member's_sign": {"agree": 6, "disagree": 0}, "on_each_pair's_order": {"agree": 14, "disagree": 0, "too_close_to_tell": 1}, "mean_difference": 22.3, "mean_absolute_difference_as_percent_of_the_mean_size": 5.0, "mean_absolute_difference_in_changes_between_members_as_percent_of_their_mean_size": 5.4}, "r²SCAN-D4 against ωB97M-V": {"on_each_member's_sign": {"agree": 6, "disagree": 0}, "on_each_pair's_order": {"agree": 14, "disagree": 0, "too_close_to_tell": 1}, "mean_difference": 16.8, "mean_absolute_difference_as_percent_of_the_mean_size": 3.8, "mean_absolute_difference_in_changes_between_members_as_percent_of_their_mean_size": 3.8}, "LC-ωPBE-D3(BJ) against ωB97M-V": {"on_each_member's_sign": {"agree": 6, "disagree": 0}, "on_each_pair's_order": {"agree": 14, "disagree": 0, "too_close_to_tell": 1}, "mean_difference": 2.6, "mean_absolute_difference_as_percent_of_the_mean_size": 1.0, "mean_absolute_difference_in_changes_between_members_as_percent_of_their_mean_size": 7.3}, "CCSD(T) against ωB97M-V": {"on_each_member's_sign": {"agree": 6, "disagree": 0}, "on_each_pair's_order": {"agree": 14, "disagree": 0, "too_close_to_tell": 1}, "mean_difference": -7.82, "mean_absolute_difference_as_percent_of_the_mean_size": 1.8, "mean_absolute_difference_in_changes_between_members_as_percent_of_their_mean_size": 3.6}, "ωB97M-V in C-PCM against ωB97M-V": {"on_each_member's_sign": {"agree": 6, "disagree": 0}, "on_each_pair's_order": {"agree": 14, "disagree": 0, "too_close_to_tell": 1}, "mean_difference": 1.63, "mean_absolute_difference_as_percent_of_the_mean_size": 0.7, "mean_absolute_difference_in_changes_between_members_as_percent_of_their_mean_size": 5.4}}}]}